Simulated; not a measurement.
{"formula": "Rb3BeH5", "space_group": "I4/mcm", "property": "electric field gradients and quadrupole couplings", "method": {"name": "r²SCAN", "program": "dft", "known_error": "In our tests on 74 crystals, 83 quadrupole couplings of various elements lay typically 10% from the measured ones, and within 25% four times in five, though small ones can be far off."}, "notes": ["The gradients are for atoms at rest. Vzz is the tensor's principal value of largest size. A coupling is the size of eQVzz/h, for the isotope's tabulated quadrupole moment Q (Stone, IAEA, INDC(NDS)-0833, 2021). A site's number counts its element's sites in the structure's order.", "Our tests had no ²H.", "The remaining notes are on the crystal's structure and ground state.", "The gap in r²SCAN is typically 20 to 30% too narrow, by our tests."], "structure": {"cell": {"a": 7.688, "c": 11.185}, "sites": [["Rb", "4a", 0, 0, 0.25], ["Rb", "8h", 0.1769, 0.6769, 0], ["Be", "4b", 0, 0.5, 0.25], ["H", "4c", 0, 0, 0], ["H", "16l", 0.1098, 0.6098, 0.3267]], "relaxed_in": "r²SCAN", "starting_structure": "a calculated one from the Alexandria database"}, "values": {"sites": {"Rb1": {"Vzz_1e21_V_per_m2": -4.29, "asymmetry": 0.0, "Vzz_axis": "along c (towards a neighbouring H)", "isotope": "87Rb", "quadrupole_coupling_size_MHz": 13.8, "highest_NQR_line_MHz": 6.92}, "Rb2": {"Vzz_1e21_V_per_m2": -3.11, "asymmetry": 0.09, "Vzz_axis": "at right angles to c", "isotope": "87Rb", "quadrupole_coupling_size_MHz": 10.1, "highest_NQR_line_MHz": 5.03}, "Be": {"Vzz_1e21_V_per_m2": -0.047, "asymmetry": 0.0, "isotope": "9Be", "quadrupole_coupling_size_MHz": 0.06, "highest_NQR_line_MHz": 0.03}, "H1": {"Vzz_1e21_V_per_m2": 0.014, "asymmetry": 0.0, "isotope": "2H", "quadrupole_coupling_size_MHz": 0.001, "highest_NQR_line_MHz": 0.0007}, "H2": {"Vzz_1e21_V_per_m2": 0.78, "asymmetry": 0.01, "isotope": "2H", "quadrupole_coupling_size_MHz": 0.054, "highest_NQR_line_MHz": 0.04}}}, "ground_state": {"method": "r²SCAN", "program": "dft", "energy_above_hull_meV_per_atom": 8, "magnetic_order": "none"}, "run_times": {"this_property": ["r²SCAN single point with electric field gradients (18 atoms, 5×5×5 k-mesh): 8 s on 4 vCPUs (Intel Xeon)."]}}